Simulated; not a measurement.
{"title": "GeH₂* → GeH* + H*, bridging the two atoms of one dimer (Si and Si) on Si₀.₅Ge₀.₅(001)-2×1, strained to the lattice of Si (−2.0%)", "sort": "decomposition of an adsorbed fragment", "process": "epitaxy on Si₀.₅Ge₀.₅ from the vapour, or its doping, pretreatment or contamination", "equation": "GeH₂* → GeH* + H*", "surface": "Si₀.₅Ge₀.₅(001)-2×1, strained to the lattice of Si (−2.0%): rows of dimers, eight to a cell. It is clean but for the reacting site. The site is the two atoms of one dimer (Si and Si), which the group bridges. In the equation, * marks a group on the surface.", "series": [{"series": "decomposition of an adsorbed fragment, as the reaction changes (crystal: Si₀.₅Ge₀.₅; face: (001)-2×1; cover of the other sites: none; strain: that of growth on Si; bridging the two atoms of one dimer (Si and Si))", "what_changes": "the reaction", "here": "GeH₂* → GeH* + H*"}, {"series": "decomposition of an adsorbed fragment, as the crystal changes (reaction: GeH₂* → GeH* + H*; face: (001)-2×1; cover of the other sites: none; strain: that of growth on Si; bridging the two atoms of one dimer (Si and Si))", "what_changes": "the crystal", "here": "Si₀.₅Ge₀.₅"}, {"series": "decomposition of an adsorbed fragment, as the site changes (reaction: GeH₂* → GeH* + H*; crystal: Si₀.₅Ge₀.₅; face: (001)-2×1; cover of the other sites: none; strain: that of growth on Si)", "what_changes": "the site", "here": "bridging the two atoms of one dimer (Si and Si)"}], "method": {"slab": "The slab has 7 atomic layers, and was built, before its strain, at the weighted mean of the r²SCAN+rVV10 lattice constants of Si and Ge. Its atoms are in one fixed random arrangement, apart from the site's, and other arrangements would give other values. Its lowest two layers are held, as is the underside's ending of H. The top's reconstruction and cover were chosen, and weren't tested against others. For this record DFT relaxed all but the 64 held atoms of the slab's 147 (Ge₅₆Si₅₇H₃₄), in a periodic cell of 15.37 by 15.37 Å at 90° (2.36 nm²) that is 25 Å high.", "dft": "Plane-wave PAW DFT in our DFT code, with a cutoff of 510 eV (around which the plane waves fade out), the single k-point (0.25, 0.25), Gaussian smearing of 0.02 eV and a dipole correction. Structures were converged on r²SCAN+rVV10's own forces, to 0.03 eV/Å unless a doubt says otherwise, by our optimiser, in which a learned potential only chooses the next point. Each energy is then a single point with a search for lower electronic states, magnetic ones included. The values in HSE06-D3(BJ), rev-vdW-DF2 and RPBE are such single points on r²SCAN+rVV10's structures, and not those methods' own minima or saddles. RPBE has no dispersion term, so can put a state that dispersion binds, as it does a large adsorbed molecule, far too high.", "search": "Paths were searched with the potential PET-MAD (PET-MAD-S 1.6, learned from r²SCAN without spin), with D3(BJ) added. From 4 choices of reacting atoms it relaxed 96 poses with the bonds half made, tried to climb from 4 of them to saddles, and drove the bonds from 10 other starts, and found 13 paths, repeats included. The choices were of these sorts: the group's H moves to a surface Ge atom that is two bonds from its site; the group's H moves to a surface Si atom that is two bonds from its site. 4 of the lowest paths were then tried in DFT. The record gives one that runs downhill from the gas if there is one, and otherwise the lowest, preferring those without side reactions. Each saddle has a negative curvature in DFT, and was followed down on both sides. A lower path, or another reaction altogether, may exist.", "zero_point_terms": "They are harmonic, from the vibrations of 9 atoms at and around the reacting bonds, with all the others held. Each is for r²SCAN+rVV10's own states, and needn't suit a method whose value is between others.", "warnings": "The optimiser's points go through the program's interface for dynamics, which can warn of a trajectory's energy whenever the search jumps to an unrelated structure. A real change of electronic state at a given structure shows against its single point, and is then listed as a doubt."}, "known_errors": ["This sort of step missed our check against measurements. Against a barrier that we estimated from the measured lifetime of SiH₃ on Si(001) and an assumed prefactor, with zero-point terms added and the lowest of our mechanisms, r²SCAN+rVV10 was 0.34 eV too low (36% of its size). On the same structures the error was 0.34 eV (37%) in HSE06-D3(BJ), 0.53 eV (56%) in rev-vdW-DF2, 0.40 eV (43%) in RPBE.", "In 94 random steps of this kind, a second search with two to four times the tries found a path more than 0.1 eV lower, or one with no barrier, in 6, where barriers averaged 1.0 eV. Six slower ones hadn't ended, and neither search can find a mechanism that wasn't among its routes.", "On our structures, mostly of non-metals, VASP's single points repeated 133 of r²SCAN+rVV10's barriers to 0.008 eV on average (1% of their mean size), and 159 reaction energies to 0.012 eV (1%). A finer k-mesh moved such values by under 0.01 eV on average (under 1%), and by 0.17 eV at most.", "Energies are electronic ones, extrapolated to no smearing, with no zero-point, thermal or entropy terms and no spin–orbit coupling. They hold for this slab and coverage, and the slab's size wasn't varied for this case."], "doubts": ["Some of these results are doubtful; see the notes after them."], "reacting_bonds": {"site_and_mechanism": "the group's H moves to a surface Si atom that is two bonds from its site", "bonds_to_form": ["H146–Si15"], "bonds_to_break": ["Ge145–H146"]}, "outcome": "One saddle was found on the path.", "values": [{"quantity": "barrier", "definition": "The energy of the saddle less that of the surface before the step.", "eV": {"r²SCAN+rVV10": 0.74, "HSE06-D3(BJ)": 0.88, "rev-vdW-DF2": 0.65, "RPBE": 0.7}, "agreement": "The slab's 3 methods with dispersion span 0.23 eV, or 31% of r²SCAN+rVV10's value.", "zero_point_term_to_add_eV": {"r²SCAN+rVV10": -0.1}}, {"quantity": "reverse barrier", "definition": "The energy of the saddle less that of the path's end.", "eV": {"r²SCAN+rVV10": 1.11, "HSE06-D3(BJ)": 1.12, "rev-vdW-DF2": 0.99, "RPBE": 0.97}, "agreement": "The slab's 3 methods with dispersion span 0.13 eV, or 12% of r²SCAN+rVV10's value.", "zero_point_term_to_add_eV": {"r²SCAN+rVV10": -0.08}}, {"quantity": "reaction energy", "definition": "The energy of the path's end less that of the surface before the step. It's negative where the step releases energy. The product is the minimum in which this path ends, and may not be the lowest.", "eV": {"r²SCAN+rVV10": -0.36, "HSE06-D3(BJ)": -0.24, "rev-vdW-DF2": -0.33, "RPBE": -0.27}, "agreement": "The slab's 3 methods with dispersion agree on the sign, and span 0.12 eV, or 33% of r²SCAN+rVV10's value. RPBE, without dispersion, has the same sign as r²SCAN+rVV10.", "zero_point_term_to_add_eV": {"r²SCAN+rVV10": -0.01}}], "rate_constants": {"about": "log₁₀ of rates in s⁻¹ over one saddle at one site, by harmonic transition-state theory. Each takes its method's energies, and r²SCAN+rVV10's quantum vibrations of the atoms that the zero-point terms cover, with those under 50 cm⁻¹ raised to that. The spread is that of the methods with dispersion. It isn't the whole error, since tunnelling, other paths, anharmonic motion and the other atoms' entropy are left out. None is given where a barrier is too low for the theory, or from a molecule that the method binds by under 3kT. They haven't been checked against measurements, and aren't rates of growth or etching.", "tables": [{"of": "From the surface before the step over the saddle.", "rates": [{"celsius": 400, "log10_per_second": {"r²SCAN+rVV10": 7.8, "HSE06-D3(BJ)": 6.8, "rev-vdW-DF2": 8.5, "RPBE": 8.2}, "spread_in_decades": 1.7}, {"celsius": 600, "log10_per_second": {"r²SCAN+rVV10": 9.0, "HSE06-D3(BJ)": 8.2, "rev-vdW-DF2": 9.5, "RPBE": 9.3}, "spread_in_decades": 1.3}, {"celsius": 800, "log10_per_second": {"r²SCAN+rVV10": 9.7, "HSE06-D3(BJ)": 9.1, "rev-vdW-DF2": 10.2, "RPBE": 10.0}, "spread_in_decades": 1.1}, {"celsius": 1000, "log10_per_second": {"r²SCAN+rVV10": 10.2, "HSE06-D3(BJ)": 9.7, "rev-vdW-DF2": 10.6, "RPBE": 10.4}, "spread_in_decades": 0.9}]}, {"of": "Backwards from the path's end over the saddle.", "rates": [{"celsius": 400, "log10_per_second": {"r²SCAN+rVV10": 5.0, "HSE06-D3(BJ)": 4.9, "rev-vdW-DF2": 5.9, "RPBE": 6.0}, "spread_in_decades": 1.0}, {"celsius": 600, "log10_per_second": {"r²SCAN+rVV10": 6.8, "HSE06-D3(BJ)": 6.7, "rev-vdW-DF2": 7.5, "RPBE": 7.6}, "spread_in_decades": 0.8}, {"celsius": 800, "log10_per_second": {"r²SCAN+rVV10": 7.9, "HSE06-D3(BJ)": 7.9, "rev-vdW-DF2": 8.5, "RPBE": 8.6}, "spread_in_decades": 0.6}, {"celsius": 1000, "log10_per_second": {"r²SCAN+rVV10": 8.7, "HSE06-D3(BJ)": 8.7, "rev-vdW-DF2": 9.2, "RPBE": 9.2}, "spread_in_decades": 0.5}]}]}, "notes": ["A separate search over sites and conformers found no product of this equation alone that lies more than 0.05 eV below this path's.", "Some of this surface's bare mixed dimers have Si up, as a row's tilts were started alternating. ", "HSE06-D3(BJ)'s values are less sure, since the program warned of the surface before the step, the saddle and the path's end (dispersion reference change)."], "states": {"about": "All of these are r²SCAN+rVV10's, unless a key names another method. An atom's number is its place in the cell, and a bonded neighbour is any atom within about 1.3 times the sum of the covalent radii, which at a saddle can be a mere contact. Energies count from the surface before the step, with any arriving gas far away. An imaginary wavenumber is from DFT's curvature along a direction that the optimiser's model gave, so its size is a lower limit. Stiff vibrations are the harmonic ones above 1300 cm⁻¹, of the atoms around the reacting bonds alone. Bader's charges are left out where their basins were doubtful, and on a slab with covalent bonds between like atoms, where their signs can mislead. Löwdin's are on another scale, and are too positive by the electrons that their orbitals miss, as their mean shows. Atoms' moments are Hirshfeld's. A slab's gap and edges are those of the whole thin slab at its k-points, surface states and underside included, so they aren't the material's own. Those points omit Γ, so they can overstate even the slab's gap, and serve only to compare states. The dipole is the whole cell's, and is positive where its positive end is on top.", "in_order": [{"state": "the surface before the step", "is": "a minimum", "energy_eV": 0.0, "lengths_Å": {"H146–Si15": 3.78, "Ge145–H146": 1.52}, "stiff_vibrations_per_cm": [2105, 2136], "bonded_neighbours_Å": {"Si15": "Si31 2.38, Si27 2.38, Ge16 2.39", "Ge145": "H146 1.52, H147 1.52, Si12 2.37, Si11 2.38", "H146": "Ge145 1.52"}, "loewdin_charges_e": {"Si15": -0.11, "Ge145": 0.19, "H146": 0.0, "mean of all atoms": 0.04}, "gap_eV": {"r²SCAN+rVV10": 0.81, "HSE06-D3(BJ)": 1.2}, "band_edges_from_the_vacuum_eV": {"r²SCAN+rVV10": {"highest_filled": -5.15, "lowest_empty": -4.34}, "HSE06-D3(BJ)": {"highest_filled": -5.3, "lowest_empty": -4.11}}, "dipole_e_Å": -0.07}, {"state": "the path's start", "is": "a minimum", "energy_eV": 0.0, "lengths_Å": {"H146–Si15": 3.76, "Ge145–H146": 1.52}}, {"state": "the saddle", "is": "a saddle", "energy_eV": 0.74, "lengths_Å": {"H146–Si15": 1.72, "Ge145–H146": 1.94}, "angles_deg": {"Ge145–H146–Si15": 138}, "imaginary_wavenumber_per_cm": 770, "stiff_vibrations_per_cm": [1999], "bonded_neighbours_Å": {"Si15": "H146 1.72, Si27 2.37, Si31 2.39, Ge16 2.41", "Ge145": "H147 1.55, H146 1.94, Si11 2.38, Si12 2.40", "H146": "Si15 1.72, Ge145 1.94"}, "loewdin_charges_e": {"Si15": 0.0, "Ge145": 0.05, "H146": 0.0, "mean of all atoms": 0.03}, "gap_eV": {"r²SCAN+rVV10": 0.51, "HSE06-D3(BJ)": 0.83}, "dipole_e_Å": -0.13}, {"state": "the path's end", "is": "a minimum", "energy_eV": -0.36, "lengths_Å": {"H146–Si15": 1.49, "Ge145–H146": 4.17}, "stiff_vibrations_per_cm": [1866, 2171], "bonded_neighbours_Å": {"Si15": "H146 1.49, Si31 2.34, Si27 2.34, Ge16 2.44", "Ge145": "H147 1.58, Si12 2.39, Si11 2.41", "H146": "Si15 1.49"}, "loewdin_charges_e": {"Si15": 0.19, "Ge145": -0.04, "H146": -0.04, "mean of all atoms": 0.03}, "moments_muB": {"cell": 0.0, "Ge16": -0.51, "Si11": 0.21, "Si12": 0.19, "Ge145": 0.19}, "gap_eV": {"r²SCAN+rVV10": 0.57, "HSE06-D3(BJ)": 0.86}, "dipole_e_Å": -0.22}]}, "structures": {"about": "Positions in Å of the reacting groups and the atoms that hold them, with the vacuum along +z. The slab is periodic in its plane, so two bonded atoms may be printed a cell apart. The minima and saddles are r²SCAN+rVV10's.", "the path's start": "Si11 8.35 7.75 15.20; Si12 10.76 7.75 15.24; Si15 8.21 11.55 15.59; Ge16 10.50 11.62 14.89; Si27 7.85 9.74 14.08; Si31 7.83 13.32 14.05; Ge145 9.53 7.82 17.27; H146 9.59 9.10 18.09; H147 9.57 6.56 18.12", "the saddle": "Si11 8.32 7.74 15.25; Si12 10.72 7.84 15.37; Si15 8.38 11.42 15.46; Ge16 10.69 11.61 14.81; Si27 7.85 9.64 13.99; Si31 7.78 13.31 14.12; Ge145 9.37 8.63 17.19; H146 8.73 10.43 16.83; H147 9.33 7.79 18.48", "the path's end": "Si11 8.35 7.75 15.28; Si12 10.89 7.74 15.30; Si15 8.43 11.54 15.28; Ge16 10.87 11.58 15.29; Si27 7.82 9.65 14.04; Si31 7.83 13.40 14.00; Ge145 9.62 7.86 17.32; H146 7.84 11.57 16.65; H147 9.61 6.28 17.43"}, "notes_on_the_results": {"doubts": ["A lower electronic state turned up at the path's end, and was relaxed there. The path itself was followed in a higher one."]}, "run_times": ["relaxations with the learned potential PET-MAD and D3(BJ) (147 atoms): 40 s on 8 vCPUs (AMD EPYC).", "r²SCAN+rVV10 relaxation in our DFT code, with the learned potential PET-MAD choosing the steps, 19 runs (147 to 149 atoms): 72 to 564 s each on 16 vCPUs (AMD EPYC, Intel Xeon).", "r²SCAN+rVV10 single point in our DFT code, with a search for lower electronic states, 20 runs (147 atoms): 224 to 1,351 s each on 16 vCPUs (AMD EPYC, Intel Xeon, Intel Xeon 6975P-C).", "search for the step's paths with the learned potential PET-MAD and D3(BJ) (147 atoms): 620 s on 16 vCPUs (AMD EPYC).", "r²SCAN+rVV10 search for saddles and their ends in our DFT code, with the learned potential PET-MAD choosing the steps (147 atoms): 1,298 s on 16 vCPUs (AMD EPYC).", "rev-vdW-DF2 single point in our DFT code, with a search for lower electronic states (147 atoms): 120 s on 16 vCPUs (AMD EPYC).", "RPBE single point in our DFT code, with a search for lower electronic states (147 atoms): 122 s on 16 vCPUs (AMD EPYC).", "HSE06-D3(BJ) single point in our DFT code, with a search for lower electronic states (147 atoms): 30 s on one H100.", "rev-vdW-DF2 single points on 2 structures in our DFT code, with a search for lower electronic states (147 atoms): 802 s on 16 vCPUs (Intel Xeon).", "RPBE single points on 2 structures in our DFT code, with a search for lower electronic states (147 atoms): 240 s on 16 vCPUs (AMD EPYC).", "HSE06-D3(BJ) single points on 2 structures in our DFT code, with a search for lower electronic states (147 atoms): 62 s on one H100.", "r²SCAN+rVV10 force constants by finite differences in our DFT code, 3 runs (147 atoms): 800 to 4,286 s each on 16 vCPUs (AMD EPYC).", "search for the lowest product with the learned potential PET-MAD and D3(BJ) (147 atoms): 542 s on 16 vCPUs (AMD EPYC)."]}